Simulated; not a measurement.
{"formula": "Tl2CdF8", "space_group": "C2/m", "property": "band gap", "method": {"name": "HSE06, without phonons or spin–orbit coupling, but for the values that name the coupling", "program": "dft", "known_error": "In our tests on 31 oxides and halides of Zn, Cd, Ga, In, Ge, Sn or Sb, HSE06's gap was nearly always narrower than the measured one, by 0.55 eV on average."}, "notes": ["The change that spin–orbit coupling makes to the gap is from HSE06 made self-consistent with it."], "values": {"band_gap_eV": 3.58, "gap_type": "direct", "valence_top_at": "Γ", "conduction_bottom_at": "Γ", "least_direct_gap_eV": 3.58, "band_gap_with_spin_orbit_eV": 3.57, "least_direct_gap_with_spin_orbit_eV": 3.57}, "structure": {"cell": {"a": 9.32, "b": 6.939, "c": 5.32, "beta": 104.42}, "sites": [["Tl", "4i", 0.3221, 0, 0.5624], ["Cd", "2a", 0, 0, 0], ["F", "4i", 0.1634, 0, 0.7794], ["F", "4i", 0.4353, 0, 0.2505], ["F", "8j", 0.1478, 0.195, 0.2923]], "relaxed_in": "r²SCAN", "starting_structure": "a calculated one from the Alexandria database"}, "ground_state": {"method": "r²SCAN", "program": "dft", "energy_above_hull_meV_per_atom": 33, "band_gap_eV": 2.36, "band_gap_with_spin_orbit_eV": 2.35, "magnetic_order": "none"}, "run_times": {"this_property": ["HSE06 single point with band energies (11 atoms, 60 k-points, bands at 4 k-points): 21 s on 16 vCPUs (Intel Xeon).", "HSE06 single point (11 atoms, 30 k-points): 13 s on 16 vCPUs (Intel Xeon).", "HSE06+SOC single point (11 atoms, 30 k-points): 70 s on 16 vCPUs (Intel Xeon).", "Together these used 28 vCPU-minutes."]}}